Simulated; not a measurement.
{"material": "P6₃22 Ni₃N(10-11) on I4/mcm Mo₂B(101)", "family": "joints between two conductors", "design": {"substrate": "Mo2B", "film": "Ni3N", "fit": 1}, "method": "One abrupt interface between two stoichiometric slabs in vacuum, at 0 K, with the film strained to the substrate. Indices are on the axes of each space group's standard setting. Each crystal was relaxed beforehand in r²SCAN+rVV10 in VASP. The learned potential PET-MAD ranked its faces and endings, and with D3 chose the arrangement, and but for magnetic metals and some other magnets set the film's thinning and inner displacements and each slab's far face, which DFT holds as they are. r²SCAN+rVV10 in our DFT code (PAW, 480 eV, dipole correction) relaxed up to 6 Å on each side of the interface, and the same atoms of each slab alone, for up to three pairs of endings. The values are those of the pair with the highest work of separation less the cost of its two cuts, which is the potential's less what the bare slabs gain in DFT.", "check_against_measurements": {"summary": "The works were compared with published values for 30 pairs. The 6 pairs of solid elements, whose values rest on estimated surface energies, were 0.27 J/m² off (root mean square), but the 24 of a metal on a carbide, nitride or boride, mostly measured as liquid drops and then raised by 28% (the median by which the solid metals' calculated surface energies exceed their liquids' measured surface tensions), were 1.3 J/m² too high on average, and their differences hardly beat predicting none (1.15 against 1.26 J/m²). The work functions of 41 faces, nearly all of elements, were 0.31 eV off, and 0.11 eV too low on average. Works between other compounds, and the distance, are unchecked. About a fifth of the library was added after this comparison: most of its magnets, ordered alloys and semimetals, every crystal of over 24 atoms, and those with Pr, Nd or a noble gas.", "properties": {"work of separation": {"bar": "missed, with an error in a change of 1.18 J/m², against a bar of 0.45 and 1.44 for predicting no change", "least_change_taken_as_resolved": "1.45 J/m²"}, "contact potential": {"bar": "missed, with an error in a change of 0.41 eV, against a bar of 0.30 and 0.82 for predicting no change", "least_change_taken_as_resolved": "0.45 eV"}}}, "warnings": ["Nothing tests how far the two crystals would react in time, or whether this interface could be grown. Other faces, endings or oxygen contents can give very different values."], "caution": "Some of these results are doubtful; see the notes after them.", "substrate": {"formula": "Mo2B", "space_group": "I4/mcm", "lattice_lengths_A": [5.533, 5.533, 4.753], "face": "(101)", "cells_in_the_ending": 1, "outer_planes_before_relaxing": "MoB, Mo at 0.6 Å, MoB at 1.9 Å, Mo at 2.4 Å", "on_the_relaxed_bare_face": "each element's outermost atom lies at a depth of 0.0 Å for Mo and 0.3 Å for B", "bare_work_function_eV": 4.1}, "film": {"formula": "Ni3N", "space_group": "P6_322", "lattice_lengths_A": [4.57, 4.57, 4.228], "face": "(10-11)", "cells_in_the_ending": 1, "outer_planes_before_relaxing": "Ni, Ni at 0.5 Å, Ni at 1.0 Å, NiN at 1.6 Å", "on_the_relaxed_bare_face": "each element's outermost atom lies at a depth of 0.0 Å for Ni and 1.4 Å for N", "note": "The lattice lengths are the unstrained crystal's, and the bare levels the strained film's.", "bare_work_function_eV": 4.42}, "fit": "3 cells of Ni₃N(10-11) on 4 of Mo₂B(101), with [01-1-1] along [13-1], in 80.7 Å² and 180 atoms; the film is strained by +4.4% and −2.6% in the plane and −0.8% along its normal", "values": {"work_of_separation_J_per_m2": 5.17, "shortest_distance_across_A": 1.89, "contact_potential_eV": 0.32}, "standard_errors": {}, "definitions": {"work_of_separation_J_per_m2": "The energy to part the interface into two relaxed slabs, with the film still strained.", "shortest_distance_across_A": "The shortest distance between an atom of the substrate and one of the film.", "contact_potential_eV": "The film's work function less the substrate's, on the bare faces that join."}, "search": ["the learned potential PET-MAD, with D3's dispersion, relaxed 48 placings of 3 pairs of endings, and has a work of separation of 5.23 J/m² for this one", "Mo₂B ends, before relaxing and in one cell of its face, in MoB, Mo at 0.6 Å, MoB at 1.9 Å, Mo at 2.4 Å", "Ni₃N ends, before relaxing and in one cell of its face, in Ni, Ni at 0.5 Å, Ni at 1.0 Å, NiN at 1.6 Å", "Ni₃N is chiral, and the search may have laid it in either hand"], "other_endings": ["in the same DFT with Ni₃N ending in Ni, Ni at 0.5 Å, NiN at 1.1 Å, NiN at 1.6 Å, which ranks 0.37 J/m² behind: contact potential +0.36 eV and work of separation 4.66 J/m², with a bare work function of 4.47 eV for Ni₃N and Ni–B nearest across (its joined cell's furthest atom, of Ni, moved 2.22 Å; less sure, for a rearranged joined cell and the start of a reaction or of mixing)", "in the same DFT with Ni₃N ending in Ni, NiN at 0.6 Å, NiN at 1.1 Å, Ni at 1.4 Å, which ranks 0.62 J/m² behind: contact potential +0.57 eV and work of separation 4.41 J/m², with a bare work function of 4.68 eV for Ni₃N and Ni–B nearest across (its joined cell's furthest atom, of Ni, moved 2.00 Å; less sure, for a rearranged joined cell)"], "bonding": "shortest distance across 1.89 Å (Ni–B, the film's atom first); contacts within 1.17 times their covalent radii and 0.7 Å of both atoms' shortest: Ni–B 8.7 per nm² at 1.89–2.40 Å, Ni–Mo 40.9 per nm² at 2.42–3.19 Å", "structure": {"cell_A": [[-2.11, 8.817, 0.0], [-9.156, 0.0, 0.0], [0.0, 0.0, 35.84]], "symbols": "Mo B Mo Mo B Mo Mo B Mo Mo B Mo Mo B Mo Mo B Mo Mo B Mo Mo B Mo Mo B Mo Mo B Mo Mo B Mo Mo B Mo Mo B Mo Mo B Mo Mo B Mo Mo B Mo Mo B Mo Mo B Mo Mo B Mo Mo B Mo Mo B Mo Mo B Mo Mo B Mo Mo B Mo Mo B Mo Mo B Mo Mo B Mo Mo B Mo Ni N Ni N Ni Ni Ni Ni Ni N Ni N Ni Ni Ni Ni Ni N Ni N Ni Ni Ni Ni Ni N Ni N Ni Ni Ni Ni Ni N Ni N Ni Ni Ni Ni Ni N Ni N Ni Ni Ni Ni Ni N Ni N Ni Ni Ni Ni Ni N Ni N Ni Ni Ni Ni Ni N Ni N Ni Ni Ni Ni Ni N Ni N Ni Ni Ni Ni Ni N Ni N Ni Ni Ni Ni Ni N Ni N Ni Ni Ni Ni", "substrate_atoms": 84, "positions_from_the_learned_potential_A": [[-5.64, 8.29, 6.5], [-5.88, 5.99, 6.81], [-3.5, 6.64, 6.94], [-4.63, 4.54, 8.12], [-6.86, 5.26, 8.33], [-5.79, 7.27, 8.76], [-3.54, 6.53, 9.92], [-2.45, 8.58, 10.3], [-5.92, 4.78, 10.51], [-5.89, 7.13, 11.74], [-3.6, 7.68, 12.03], [-3.68, 5.33, 12.32], [-5.99, 4.74, 13.54], [-4.79, 6.82, 13.75], [-2.53, 7.32, 14.13], [-3.84, 5.26, 15.25], [-6.16, 5.75, 15.74], [-4.94, 7.83, 15.9], [-2.66, 7.27, 17.1], [-7.1, 4.95, 17.26], [-4.8, 5.63, 17.63], [-2.29, 3.89, 6.5], [-2.54, 1.58, 6.81], [-9.32, 2.23, 6.94], [-1.28, 0.14, 8.12], [-3.52, 0.85, 8.33], [-2.45, 2.87, 8.76], [-9.35, 2.12, 9.92], [-8.26, 4.17, 10.3], [-2.58, 0.37, 10.51], [-2.55, 2.72, 11.74], [-9.42, 3.28, 12.03], [-0.34, 0.92, 12.32], [-2.66, 0.33, 13.56], [-1.42, 2.41, 13.71], [-8.31, 2.88, 14.14], [-0.54, 0.87, 15.31], [-2.84, 1.35, 15.84], [-1.5, 3.38, 15.85], [-8.43, 2.85, 17.24], [-3.86, 0.66, 17.25], [-1.57, 0.92, 17.8], [-10.21, 8.29, 6.5], [-10.46, 5.99, 6.81], [-8.08, 6.64, 6.94], [-9.2, 4.54, 8.12], [-2.28, 5.26, 8.33], [-10.37, 7.27, 8.76], [-8.12, 6.53, 9.92], [-7.02, 8.58, 10.3], [-1.34, 4.78, 10.51], [-10.47, 7.13, 11.74], [-8.18, 7.68, 12.03], [-8.26, 5.33, 12.32], [-1.41, 4.73, 13.53], [-9.37, 6.79, 13.77], [-7.1, 7.31, 14.14], [-8.39, 5.24, 15.31], [-1.56, 5.74, 15.69], [-9.52, 7.83, 15.9], [-7.28, 7.25, 17.11], [-2.54, 4.92, 17.03], [-9.39, 5.63, 17.67], [-6.87, 3.89, 6.5], [-7.12, 1.58, 6.81], [-4.74, 2.23, 6.94], [-5.86, 0.14, 8.12], [-8.1, 0.85, 8.33], [-7.03, 2.87, 8.76], [-4.78, 2.12, 9.92], [-3.68, 4.17, 10.3], [-7.16, 0.37, 10.51], [-7.13, 2.72, 11.74], [-4.84, 3.28, 12.03], [-4.92, 0.92, 12.32], [-7.23, 0.32, 13.55], [-6.0, 2.4, 13.73], [-3.73, 2.88, 14.14], [-5.1, 0.88, 15.35], [-7.45, 1.35, 15.76], [-6.13, 3.4, 15.86], [-3.83, 2.93, 17.19], [-8.47, 0.6, 17.17], [-6.25, 1.02, 17.69], [-9.55, 5.89, 29.34], [-4.32, 7.07, 29.24], [-4.89, 5.41, 29.01], [-10.23, 7.51, 28.85], [-2.7, 6.68, 28.59], [-8.92, 0.25, 28.15], [-5.19, 7.49, 27.64], [-9.72, 6.95, 27.11], [-3.8, 5.36, 26.7], [-0.47, 0.64, 26.48], [-2.96, 7.67, 26.2], [-4.63, 6.9, 25.97], [-6.29, 6.1, 25.74], [-1.65, 5.54, 25.29], [-8.7, 6.91, 24.79], [-4.09, 6.31, 24.3], [-1.91, 7.71, 23.85], [-2.35, 5.93, 23.62], [-6.5, 7.08, 23.36], [-0.62, 0.42, 23.1], [-4.42, 8.48, 22.9], [-5.23, 4.94, 22.48], [-3.24, 6.45, 22.06], [-2.12, 8.66, 21.42], [-5.52, 7.1, 20.97], [-5.98, 5.32, 20.79], [-9.91, 6.34, 20.39], [-2.64, 5.77, 20.55], [-4.33, 4.85, 20.1], [-3.35, 7.47, 19.64], [-6.89, 5.74, 19.15], [-2.42, 5.51, 18.84], [-2.04, 0.01, 29.34], [-5.96, 1.19, 29.24], [-8.65, 8.35, 29.01], [-2.72, 1.63, 28.85], [-4.35, 0.81, 28.59], [-3.52, 3.19, 28.15], [-6.84, 1.61, 27.64], [-2.21, 1.07, 27.11], [-7.55, 8.3, 26.7], [-4.23, 3.58, 26.48], [-4.61, 1.8, 26.2], [-6.28, 1.02, 25.97], [-7.93, 0.22, 25.74], [-5.4, 8.48, 25.29], [-1.19, 1.03, 24.79], [-5.73, 0.43, 24.3], [-3.59, 1.83, 23.85], [-4.02, 0.05, 23.59], [-8.09, 1.17, 23.33], [-4.4, 3.37, 23.1], [-6.04, 2.52, 22.91], [-8.94, 7.85, 22.33], [-4.74, 0.44, 21.9], [-3.78, 2.74, 21.44], [-7.06, 1.14, 20.65], [-9.62, 8.17, 20.61], [-2.43, 0.63, 20.47], [-6.23, 8.69, 20.26], [-7.88, 7.96, 19.78], [-4.52, 1.51, 19.33], [-10.18, 8.3, 18.79], [-5.51, 8.06, 18.63], [-5.8, 2.95, 29.34], [-9.72, 4.13, 29.24], [-1.14, 2.47, 29.01], [-6.48, 4.57, 28.85], [-8.1, 3.74, 28.59], [-7.27, 6.12, 28.15], [-1.44, 4.55, 27.64], [-5.96, 4.01, 27.11], [-9.2, 2.42, 26.7], [-7.98, 6.52, 26.48], [-8.36, 4.73, 26.2], [-10.03, 3.96, 25.97], [-2.53, 3.16, 25.74], [-7.05, 2.61, 25.29], [-4.94, 3.97, 24.79], [-9.49, 3.37, 24.3], [-7.36, 4.76, 23.86], [-7.74, 2.96, 23.61], [-2.73, 4.14, 23.35], [-8.18, 6.31, 23.13], [-9.83, 5.49, 22.88], [-1.41, 2.01, 22.47], [-8.53, 3.34, 21.98], [-7.68, 5.71, 21.47], [-1.76, 4.16, 20.91], [-2.06, 2.37, 20.79], [-6.34, 3.5, 20.67], [-7.94, 2.69, 20.36], [-9.57, 1.9, 19.99], [-8.68, 4.19, 19.63], [-1.55, 3.39, 18.41], [-5.99, 3.5, 18.4]], "relaxed_positions_A": [[-5.64, 8.29, 6.5], [-5.88, 5.99, 6.81], [-3.5, 6.64, 6.94], [-4.63, 4.54, 8.12], [-6.86, 5.26, 8.33], [-5.79, 7.27, 8.76], [-3.54, 6.53, 9.92], [-2.45, 8.58, 10.3], [-5.92, 4.78, 10.51], [-5.89, 7.13, 11.74], [-3.6, 7.68, 12.03], [-3.68, 5.33, 12.32], [-5.99, 4.73, 13.54], [-4.8, 6.81, 13.76], [-2.53, 7.32, 14.14], [-3.83, 5.25, 15.25], [-6.14, 5.77, 15.73], [-4.94, 7.85, 15.92], [-2.67, 7.26, 17.1], [-7.12, 4.94, 17.31], [-4.8, 5.6, 17.62], [-2.29, 3.89, 6.5], [-2.54, 1.58, 6.81], [-9.32, 2.23, 6.94], [-1.28, 0.14, 8.12], [-3.52, 0.85, 8.33], [-2.45, 2.87, 8.76], [-9.35, 2.12, 9.92], [-8.26, 4.17, 10.3], [-2.58, 0.37, 10.51], [-2.55, 2.72, 11.74], [-9.42, 3.28, 12.03], [-0.34, 0.92, 12.32], [-2.65, 0.33, 13.56], [-1.4, 2.42, 13.7], [-8.3, 2.89, 14.13], [-0.52, 0.89, 15.32], [-2.82, 1.36, 15.86], [-1.48, 3.39, 15.85], [-8.41, 2.86, 17.25], [-3.84, 0.65, 17.29], [-1.55, 0.9, 17.83], [-10.21, 8.29, 6.5], [-10.46, 5.99, 6.81], [-8.08, 6.64, 6.94], [-9.2, 4.54, 8.12], [-2.28, 5.26, 8.33], [-10.37, 7.27, 8.76], [-8.12, 6.53, 9.92], [-7.02, 8.58, 10.3], [-1.34, 4.78, 10.51], [-10.47, 7.13, 11.74], [-8.18, 7.68, 12.03], [-8.26, 5.33, 12.32], [-1.4, 4.74, 13.54], [-9.37, 6.79, 13.79], [-7.11, 7.32, 14.15], [-8.37, 5.25, 15.33], [-1.55, 5.76, 15.69], [-9.51, 7.85, 15.92], [-7.27, 7.25, 17.12], [-2.52, 4.92, 17.03], [-9.42, 5.62, 17.68], [-6.87, 3.89, 6.5], [-7.12, 1.58, 6.81], [-4.74, 2.23, 6.94], [-5.86, 0.14, 8.12], [-8.1, 0.85, 8.33], [-7.03, 2.87, 8.76], [-4.78, 2.12, 9.92], [-3.68, 4.17, 10.3], [-7.16, 0.37, 10.51], [-7.13, 2.72, 11.74], [-4.84, 3.28, 12.03], [-4.92, 0.92, 12.32], [-7.22, 0.32, 13.56], [-5.99, 2.4, 13.74], [-3.72, 2.87, 14.14], [-5.07, 0.89, 15.38], [-7.43, 1.36, 15.75], [-6.1, 3.42, 15.88], [-3.82, 2.92, 17.24], [-8.48, 0.6, 17.2], [-6.24, 1.01, 17.71], [-9.56, 5.87, 29.37], [-4.33, 7.05, 29.27], [-4.9, 5.39, 29.05], [-10.24, 7.49, 28.89], [-2.71, 6.67, 28.63], [-8.93, 0.23, 28.19], [-5.2, 7.47, 27.68], [-9.73, 6.94, 27.15], [-3.81, 5.35, 26.74], [-0.48, 0.63, 26.52], [-2.97, 7.66, 26.24], [-4.64, 6.88, 26.01], [-6.3, 6.08, 25.77], [-1.66, 5.53, 25.33], [-8.71, 6.89, 24.83], [-4.1, 6.29, 24.33], [-1.94, 7.69, 23.88], [-2.37, 5.91, 23.67], [-6.52, 7.08, 23.38], [-0.62, 0.41, 23.14], [-4.42, 8.46, 22.93], [-5.26, 4.93, 22.51], [-3.24, 6.41, 22.09], [-2.11, 8.64, 21.45], [-5.55, 7.09, 21.0], [-6.03, 5.3, 20.84], [-9.92, 6.31, 20.36], [-2.66, 5.81, 20.55], [-4.38, 4.89, 20.15], [-3.33, 7.46, 19.67], [-6.88, 5.72, 19.19], [-2.51, 5.44, 18.85], [-2.05, -0.0, 29.37], [-5.97, 1.17, 29.27], [-8.66, 8.33, 29.05], [-2.73, 1.61, 28.89], [-4.36, 0.79, 28.63], [-3.53, 3.17, 28.19], [-6.85, 1.59, 27.68], [-2.22, 1.06, 27.15], [-7.56, 8.28, 26.74], [-4.24, 3.57, 26.52], [-4.62, 1.78, 26.24], [-6.29, 1.0, 26.01], [-7.94, 0.2, 25.77], [-5.41, 8.47, 25.33], [-1.2, 1.01, 24.83], [-5.74, 0.41, 24.33], [-3.6, 1.81, 23.88], [-4.02, 0.04, 23.63], [-8.1, 1.16, 23.36], [-4.42, 3.36, 23.15], [-6.04, 2.51, 22.94], [-8.96, 7.84, 22.35], [-4.75, 0.44, 21.93], [-3.8, 2.74, 21.47], [-7.07, 1.11, 20.63], [-9.61, 8.14, 20.62], [-2.43, 0.61, 20.5], [-6.22, 8.68, 20.3], [-7.86, 7.95, 19.78], [-4.58, 1.48, 19.41], [-10.16, 8.28, 18.8], [-5.48, 8.05, 18.66], [-5.81, 2.94, 29.37], [-9.73, 4.11, 29.27], [-1.15, 2.45, 29.05], [-6.49, 4.55, 28.89], [-8.11, 3.73, 28.63], [-7.28, 6.11, 28.19], [-1.45, 4.53, 27.68], [-5.97, 4.0, 27.15], [-9.21, 2.41, 26.74], [-7.99, 6.5, 26.52], [-8.37, 4.72, 26.24], [-10.04, 3.94, 26.01], [-2.54, 3.14, 25.77], [-7.06, 2.59, 25.33], [-4.95, 3.95, 24.83], [-9.5, 3.35, 24.33], [-7.38, 4.75, 23.89], [-7.75, 2.95, 23.66], [-2.74, 4.13, 23.37], [-8.2, 6.31, 23.17], [-9.85, 5.49, 22.9], [-1.43, 1.99, 22.48], [-8.52, 3.33, 22.02], [-7.71, 5.7, 21.51], [-1.78, 4.15, 20.88], [-2.1, 2.36, 20.82], [-6.32, 3.45, 20.68], [-7.94, 2.67, 20.41], [-9.59, 1.92, 20.07], [-8.67, 4.15, 19.65], [-1.49, 3.39, 18.4], [-5.99, 3.49, 18.43]], "largest_force_eV_per_A": 0.064}, "notes_on_the_results": {"warnings": ["The joined cell has rearranged, moving an atom of Ni in Ni₃N by 1.9 Å, and another search could end elsewhere.", "The crystals have begun to react or mix, and the values include that. These atoms have lost at least half of their shortest bonds to their own crystal, and are bonded to the other: 2 Ni of Ni₃N (from N to B)."]}, "run_times": ["structure search with the learned potential PET-MAD and D3 (180 atoms): 672 s on 16 vCPUs (AMD EPYC).", "r²SCAN+rVV10 relaxation of a slab in our DFT code, 7 runs (84 to 180 atoms): 45 to 667 s each on 16 vCPUs (AMD EPYC).", "r²SCAN+rVV10 single point of a slab in our DFT code, 7 runs (84 to 180 atoms): 67 to 609 s each on 16 vCPUs (AMD EPYC, Intel Xeon)."]}